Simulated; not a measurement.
{"formula": "Ca2Rh3Ir3B4", "space_group": "P2/m", "property": "electric field gradients and quadrupole couplings", "method": {"name": "r²SCAN", "program": "dft", "known_error": "These runs use's own PAW data, which differ from the ground state's."}, "notes": ["The gradients are for atoms at rest. Vzz is the tensor's principal value of largest size. A coupling is the size of eQVzz/h, for the isotope's tabulated quadrupole moment Q (Stone, IAEA, INDC(NDS)-0833, 2021). A site's number counts its element's sites in the structure's order.", "Spin–orbit coupling is left out, which can move the gradients at and beside Ir. In our tests it moved some heavy elements' by next to nothing, and Bi's in Bi₂Se₃ by over half."], "caution": "Some of these results are doubtful; see the notes after them.", "values": {"sites": {"Ca": {"Vzz_1e21_V_per_m2": 5.15, "asymmetry": 0.16, "isotope": "43Ca", "quadrupole_coupling_size_MHz": 5.08, "highest_NQR_line_MHz": 1.09}, "Rh1": {"Vzz_1e21_V_per_m2": -1.92, "asymmetry": 0.71}, "Rh2": {"Vzz_1e21_V_per_m2": -1.7, "asymmetry": 0.77}, "Rh3": {"Vzz_1e21_V_per_m2": 1.66, "asymmetry": 0.92}, "Ir1": {"Vzz_1e21_V_per_m2": 7.75, "asymmetry": 0.99, "isotope": "191Ir", "quadrupole_coupling_size_MHz": 153, "highest_NQR_line_MHz": 88.2}, "Ir2": {"Vzz_1e21_V_per_m2": -8.89, "asymmetry": 0.97, "isotope": "191Ir", "quadrupole_coupling_size_MHz": 175, "highest_NQR_line_MHz": 101}, "B1": {"Vzz_1e21_V_per_m2": -0.18, "asymmetry": 0.01, "isotope": "11B", "quadrupole_coupling_size_MHz": 0.181, "highest_NQR_line_MHz": 0.09}, "B2": {"Vzz_1e21_V_per_m2": -0.18, "asymmetry": 0.23, "isotope": "11B", "quadrupole_coupling_size_MHz": 0.18, "highest_NQR_line_MHz": 0.091}}}, "structure": {"cell": {"a": 5.574, "b": 2.919, "c": 9.686, "beta": 90.13}, "sites": [["Ca", "2m", 0.2505, 0, 0.2502], ["Rh", "1b", 0, 0.5, 0], ["Rh", "1e", 0.5, 0.5, 0], ["Rh", "1f", 0, 0.5, 0.5], ["Ir", "1h", 0.5, 0.5, 0.5], ["Ir", "2n", 0.2491, 0.5, 0.7507], ["B", "2m", 0.2495, 0, 0.9164], ["B", "2m", 0.2508, 0, 0.5842]], "relaxed_in": "r²SCAN", "starting_structure": "a calculated one, made by putting other elements into a structure from the Materials Project or the Crystallography Open Database and relaxing it with the learned potential PET-OMat"}, "ground_state": {"method": "r²SCAN", "program": "dft", "energy_above_hull_meV_per_atom": 11, "magnetic_order": "none"}, "notes_on_the_results": {"notes": ["At Ir1, a coarser mesh of k-points changes the gradient by 5%.", "By Löwdin's projections in the DFT code, Ir1's d orbitals hold 7.89 electrons, and dxy + dx²−y² − (dxz + dyz)/2 − dz² is −0.49, with z along the axis of Vzz; Ir2's d orbitals hold 7.89 electrons, and dxy + dx²−y² − (dxz + dyz)/2 − dz² is +0.30, with z along the axis of Vzz. These counts move charge from anions to cations, so they compare only between sites with like neighbours, and to about 0.03 electron. A positive imbalance makes Vzz more positive, but uneven p orbitals, which aren't counted, often outweigh it.", "The gradient at Ir1 and Ir2 is less sure than the known error says.", "At Ca, Rh1, Rh2, Rh3, B1 and B2, a coarser mesh of k-points may change the gradient by up to a quarter, or by 0.04 × 10²¹ V/m² where it is small.", "Where the asymmetry is near 1, Vzz's sign and axis say little."]}, "run_times": {"this_property": ["r²SCAN single point with electric field gradients (12 atoms, 1,190 k-points): 76 s on 4 vCPUs (Intel Xeon).", "r²SCAN single point with electric field gradients on a coarser k-mesh as a check (12 atoms, 540 k-points): 83 s on 4 vCPUs (Intel Xeon).", "r²SCAN single point (12 atoms, 540 k-points): 13 s on 16 vCPUs (AMD EPYC).", "Together these used 14 vCPU-minutes."]}}